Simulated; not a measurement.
{"formula": "RbPO3", "space_group": "P2_1/c", "property": "band gap under pressure", "method": {"name": "r²SCAN, from cells of slightly less and more volume with the shape and atoms relaxed, at 0 K", "program": "dft", "known_error": "In our tests of r²SCAN on nine mostly stiff crystals without moments, the gap's dE/d ln V was on average 1.0 eV from the measured one and its dE/dP 7 meV per GPa, though a soft crystal's error per GPa can be many times that."}, "notes": ["The remaining notes are on the crystal's structure and ground state.", "The gap in r²SCAN is typically 20 to 30% too narrow, by our tests."], "structure": {"cell": {"a": 6.49, "b": 4.234, "c": 13.142, "beta": 113.26}, "sites": [["Rb", "4e", 0.186, 0.1393, 0.4084], ["P", "4e", 0.3607, 0.507, 0.679], ["O", "4e", 0.1516, 0.1432, 0.1767], ["O", "4e", 0.3647, 0.6596, 0.5779], ["O", "4e", 0.4349, 0.7447, 0.2811]], "relaxed_in": "r²SCAN", "starting_structure": "a measured one from the Crystallography Open Database"}, "values": {"gap_slope_with_pressure_meV_per_GPa": 160, "gap_slope_with_log_volume_eV": -4.56, "least_direct_gap_slope_with_log_volume_eV": -4.6, "hydrostatic_bulk_modulus_GPa": 28.5}, "ground_state": {"method": "r²SCAN", "program": "dft", "energy_above_hull_meV_per_atom": 0, "band_gap_eV": 6.06, "magnetic_order": "none"}, "notes_on_the_results": {"notes": ["With 2% less and more volume (steps of 0.02 in ln V), and the shape and atoms relaxed, the pressure changes by +0.60 and −0.54 GPa, which is a bulk modulus of 28.5 GPa. Each 1% of volume changes a by 0.42%, b by 0.26% and c by 0.41%, and the angles too.", "The r²SCAN gap changes by +92 meV when squeezed and by −90 meV when stretched, so dE/d ln V is −4.56 eV and dE/dP is 160.1 meV per GPa.", "The least direct gap changes by +93 meV when squeezed and by −91 meV when stretched, so its dE/d ln V is −4.60 eV and its dE/dP is 161.7 meV per GPa."]}, "run_times": {"this_property": ["r²SCAN relaxation in a fixed cell, 7 runs (20 atoms, 120 k-points): from 11 s (2 steps) to 24 s (5 steps) on 16 vCPUs (AMD EPYC), summing to 2.0 min.", "r²SCAN single point with band energies, 3 runs (20 atoms): from 6 s (36 k-points, bands at 46 k-points) to 10 s (36 k-points, bands at 47 k-points) on 16 vCPUs (AMD EPYC), summing to 24 s.", "Together these used 39 vCPU-minutes."]}}